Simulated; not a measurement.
{"property": "binding of a point defect to a dislocation", "host": "GaAs", "host_structure": "zinc-blende", "dislocation": "90° Shockley partial", "burgers_vector": "1/6⟨112⟩, 2.31 Å long", "line": "⟨110⟩", "glide_plane": "{111}", "core": "Ga core", "form": "glide set, with the double-period reconstruction", "defect": "Ge in place of As", "series": ["Substitutes for As, and its vacancy, at the 90° Shockley partial (Ga core; double period) in GaAs, by defect", "Ge in place of As at the dislocations of GaAs, by dislocation"], "definition": "The defect's energy in the perfect crystal less that at its best place found at the core, each over the same cell without it, so that a positive value means attraction. The defect is defined by the atoms added and removed, and may take any shape. The main value has the Fermi level at the middle of each method's own gap, and on each side the charge that HSE06 makes stable there, among those found. The cores' own bands keep their filling.", "cell": "A periodic cell of 576 atoms, 16.0 Å long along the line, has two straight dislocations of opposite sign, joined by a ribbon of intrinsic stacking fault. Each lies 20 Å from the nearest other, and the cell was strained to cancel its mean stress, except along the line. The two cores are chemically unlike, and can carry opposite charges, which shifts each one's electrostatic potential. One dislocation takes the defect.", "method": "Plane-wave PAW DFT in our DFT code, at 0 K, with no vibrations or spin–orbit coupling. Every run has a cutoff of 330 eV (the middle of its fade, and below the program's default for many elements), with our DFT code's larger frozen core for As, and Gaussian smearing of 0.01 eV. r²SCAN relaxed the structures, at its own lattice. The values in HSE06 and a dielectric-dependent r²SCAN hybrid (8.6% exact exchange, which is 1/ε∞ in r²SCAN) are single points on those. Each supercell's energy follows our DFT code's search for lower electronic states, magnetic ones included. The reference is a perfect supercell of 576 atoms with the same length along the line. Forces are under 0.02 eV/Å, at the k-point (¼, ¼, ¼). Charged cells have Kumagai and Oba's correction, with r²SCAN's static permittivity (a mean of 13.7), and the two cells are aligned by the potential at the atoms farthest from the cores. A charge counts only where our own test finds its carriers bound to the defect, and not spread through the cell or along a core. A carrier that only a hybrid's own relaxation would trap is missed.", "search": "At the core the learned potential PET-MAD made 64 relaxations, from unlike sites and from random leaps. At each charge of the main search another learned potential relaxed 44 starts. DFT relaxed 28 structures: the lowest of those and some sites picked for their strain or bonding, and at other charges its own lowest and some with a bond opened. The perfect crystal was searched likewise, with 3 in DFT.", "known_errors": "This kind of calculation missed its small check against measurements. In Si, r²SCAN binds neutral O 44% and neutral B 90% more strongly than measured, and neutral Au 53% more weakly, though measurements average over sites. A weaker check of sites, mostly against images of nitride alloys, passed with 9 of 10: in eight cases in GaN, AlN and diamond (four from one experiment) r²SCAN puts the solute on the observed side of the core, as its size alone would, and in GaN it picks the dislocation that gathers more Al, but not the one that gathers more Mg. Binding energies in other hosts, and the charge levels, are unchecked. In 15 repeats, a cell with 1.8 times the atoms changed r²SCAN's binding by 0.025 eV (3%) on average, and by up to 0.08 eV (20%) for a charged dopant in GaAs. In 5, a longer line changed it by 0.016 eV (1%) on average. In 29 random cases, two searches from different seeds, one twice as wide and neither with exchanges of atoms, gave main values within 0.05 eV in 25. For a vacancy and an interstitial in SiC they differed by 0.6 and 0.7 eV (19 and 66%). In 6 cases the energy at some charge differed by over 0.1 eV, so the other charges and the levels are less sure. On 67 bindings in 14 semiconductors, r²SCAN in VASP differed by 0.024 eV (2%) on average, and at most by 0.18 eV (43%), for Cu in InP. That leaves out five in which VASP ended in another spin state, and those in which it gave no value. In 58 tests of r²SCAN, PBEsol and RPBE on small cells, these settings gave forces within 0.5% of those at 600 eV with the default cores.", "doubts": ["A charged defect's binding here includes the electrostatic potential of a charged line, which depends on the distance to the other core, and in a real crystal on its screening."], "charge": {"at_the_core": 1, "in_the_perfect_crystal": -1}, "binding_energy_eV": {"r²SCAN": 0.15, "HSE06": 0.27, "dielectric-dependent r²SCAN hybrid": 0.16}, "agreement": "All find attraction. They span 0.12 eV, or 62% of their mean size.", "by_charge": {"+3": {"r²SCAN at the core": "4 Ga at 2.40–2.63 Å, 0.0 μB, but not stable while the clean core is neutral, so the core itself may hold these carriers", "r²SCAN in the perfect crystal": "not calculated"}, "+2": {"r²SCAN at the core": "4 Ga at 2.40–2.65 Å, 1.0 μB, but not stable while the clean core is neutral, so the core itself may hold these carriers", "r²SCAN in the perfect crystal": "not calculated"}, "+1": {"r²SCAN at the core": "4 Ga at 2.40–2.66 Å, 0.0 μB", "r²SCAN in the perfect crystal": "leaves holes in a band"}, "0": {"r²SCAN at the core": "4 Ga at 2.43–2.49 Å, 1.0 μB", "r²SCAN in the perfect crystal": "leaves holes in a band"}, "−1": {"r²SCAN at the core": "4 Ga at 2.44–2.51 Å, 0.0 μB", "r²SCAN in the perfect crystal": "4 Ga at 2.40 Å, 0.0 μB", "binding_eV": {"r²SCAN": 0.09, "HSE06": 0.1}}}, "charge_levels": {"about": "Transitions between the charges that count, in eV above the perfect crystal's valence edge, so with no shallow, hydrogen-like ones. HSE06 has only the charges that r²SCAN makes stable in or near its gap, at the core or in the crystal. The core's are given only within the window in which the clean core stays neutral, as judged by the clean array's bands and by opening a bond to trap two carriers. Here it's narrowed by a deeper trap, which separate runs found by relaxing a guest's charged form without the guest.", "r²SCAN": {"crystal's_gap": 0.96, "in_the_perfect_crystal": "none found", "window": [0.25, 0.82], "at_the_core": {"+1/−1": 0.51}, "binding_eV_with_the_Fermi_level_at_the_window's_ends": [0.61, 0.09]}, "HSE06": {"crystal's_gap": 1.36, "in_the_perfect_crystal": "none found", "window": [0.48, 1.19], "at_the_core": {"+1/−1": 0.76}, "binding_eV_with_the_Fermi_level_at_the_window's_ends": [0.67, 0.1]}}, "by_place": {"about": "r²SCAN's binding at each unlike place that it relaxed, with the charge −1 there and in the perfect crystal. It leaves out 2 where the defect didn't hold that charge or the other dislocation changed, which may be lower.", "columns": ["x from the core's middle (Å)", "y", "the clean site's volume (% over the crystal's)", "nearest atoms", "binding (eV)"], "rows": [[-2.3, -3.5, 8.1, "4 Ga at 2.44–2.51 Å", 0.09], [1.2, -3.6, 4.9, "4 Ga at 2.41–2.49 Å", 0.04], [-10.5, -10.2, 0.2, "4 Ga at 2.40 Å", 0.02, "between the dislocations"], [-0.8, -0.4, 2.2, "4 Ga at 2.39–2.45 Å", -0.39], [0.7, -0.4, 2.0, "4 Ga at 2.39–2.46 Å", -0.4], [3.3, 3.0, -3.4, "4 Ga at 2.36–2.39 Å", -0.49]]}, "structures_in_r²SCAN": {"about": "Of the main states. Atoms are given in Å from the guest, with z along the line, and at the core y normal to {111}. The crystal's nearest neighbours are 2.45 Å apart. A Löwdin charge depends on its basis, and suits only a comparison of the two places.", "clean_core": {"period_ang": 8.02, "in_8.02_ang_of_line": {"rings_of_3_4_5_or_7_atoms": {"5": 4, "7": 8}, "atoms_without_their_four_usual_neighbours": {"Ga bonded to 3 As and 1 Ga": 4}}, "shortest_and_longest_bonds_ang": {"Ga–As": [2.4, 2.6], "Ga–Ga": [2.47, 2.47]}, "least_and_greatest_bond_angle_deg": [92, 136]}, "at_the_core": {"ang_from_the_core's_middle": 0.4, "side": "level with its middle", "clean_site's_Voronoi_volume_percent_over_the_crystal's": 2.2, "clean_site's_neighbours": {"Ga": 4}, "electron's_potential_energy_at_the_clean_site_over_the_far_atoms'_eV": 0.48, "nearest_atoms": "4 Ga at 2.40–2.66 Å", "ang_off_its_site": 0.97, "host_atoms_that_moved_over_0.3_bonds": 1, "Lowdin_charge_e": -0.1, "moment_added_to_the_cell_muB": 0.0, "charge_correction_eV": 0.06, "atoms": ["Ge 0.00 0.00 0.00", "Ga -0.28 0.97 2.18", "Ga -0.10 -2.42 0.36", "Ga -0.77 0.95 -2.21", "Ga 2.52 0.79 0.36", "Ga -3.40 0.95 0.57", "As -0.26 3.31 -1.70", "As 1.12 -3.31 -1.62", "As 0.60 -0.02 -3.97", "As -2.51 -3.24 0.45", "As 3.84 -0.08 -1.54", "As -0.30 3.38 2.41", "As 1.11 -3.32 2.34", "As 0.51 -0.07 4.23", "Ga -1.30 4.15 0.33", "Ga 0.05 -2.42 -3.67"]}, "in_the_perfect_crystal": {"nearest_atoms": "4 Ga at 2.40 Å", "ang_off_its_site": 0.0, "host_atoms_that_moved_over_0.3_bonds": 0, "Lowdin_charge_e": -0.16, "moment_added_to_the_cell_muB": 0.0, "charge_correction_eV": 0.05, "atoms": ["Ge 0.00 0.00 0.00", "Ga -1.13 0.80 1.96", "Ga -1.13 0.80 -1.96", "Ga 2.26 0.80 0.00", "Ga 0.00 -2.40 0.00", "As -0.01 0.01 4.01", "As -0.01 0.01 -4.01", "As 1.15 -3.28 2.00", "As 2.33 3.27 0.00", "As 3.48 0.01 2.00", "As -2.31 -3.28 0.00", "As -3.47 0.01 -2.02", "As -3.47 0.01 2.01", "As -1.16 3.27 2.01", "As 3.48 0.01 -2.00", "As -1.16 3.27 -2.02", "As 1.15 -3.28 -2.00"]}}, "run_times": ["r²SCAN relaxation of the host alone in the dipole's cell, with a search for lower electronic states, in our DFT code (576 atoms): 49 s on one H100.", "a search of a defect's sites and shapes, with the learned potential PET-MAD, 2 runs (576 atoms): 234 to 244 s each on 16 vCPUs (AMD EPYC, Intel Xeon).", "r²SCAN relaxation of the defect in the dipole's cell, with a search for lower electronic states, in our DFT code, 28 runs (576 atoms): 46 to 157 s each on one H100.", "relaxations with a learned potential, and not DFT, 8 runs (576 atoms): 3 to 12 s each on one shared H100.", "r²SCAN relaxation of the host after the guest has left, in the dipole's cell, with a search for lower electronic states, in our DFT code, 3 runs (576 atoms): 69 to 75 s each on one H100.", "HSE06 single point of the defect in the dipole's cell, with a search for lower electronic states, in our DFT code, 3 runs (576 atoms): 102 to 103 s each on one H100.", "HSE06 single point of the host alone in the dipole's cell, with a search for lower electronic states, in our DFT code (576 atoms): 87 s on one H200.", "r²SCAN relaxation of carriers that the clean core traps, in the dipole's cell, with a search for lower electronic states, in our DFT code, 2 runs (576 atoms): 49 to 93 s each on one H200.", "HSE06 single point of carriers that the clean core traps, in the dipole's cell, with a search for lower electronic states, in our DFT code (576 atoms): 87 s on one H200.", "dielectric-dependent r²SCAN hybrid single point of the defect in the dipole's cell, with a search for lower electronic states, in our DFT code (576 atoms): 128 s on one H100.", "dielectric-dependent r²SCAN hybrid single point of the host alone in the dipole's cell, with a search for lower electronic states, in our DFT code (576 atoms): 120 s on one H200.", "r²SCAN relaxation of the host alone in the perfect supercell, with a search for lower electronic states, in our DFT code (576 atoms): 41 s on one H100.", "r²SCAN relaxation of the defect in the perfect supercell, with a search for lower electronic states, in our DFT code, 3 runs (576 atoms): 55 to 102 s each on one H100.", "HSE06 single point of the defect in the perfect supercell, with a search for lower electronic states, in our DFT code (576 atoms): 100 s on one H100.", "HSE06 single point of the host alone in the perfect supercell, with a search for lower electronic states, in our DFT code (576 atoms): 87 s on one H200.", "dielectric-dependent r²SCAN hybrid single point of the defect in the perfect supercell, with a search for lower electronic states, in our DFT code (576 atoms): 126 s on one H100.", "dielectric-dependent r²SCAN hybrid single point of the host alone in the perfect supercell, with a search for lower electronic states, in our DFT code (576 atoms): 114 s on one H200."]}